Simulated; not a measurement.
{"formula": "C16H16N2O3S", "space_group": "P-1", "property": "relaxed structure and formation energy", "method": {"name": "r²SCAN+rVV10", "program": "dft", "known_error": "On molecular and organic crystals with hydrogen in our tests, none with a Hubbard U, it put 14 formation energies 0.1 eV per atom below their measured enthalpies, and made volumes 5% too small, on average. Its competing phases and elements may have used any of our builds. Put on one zero, their energies agreed within 0.13 meV per atom in nine of ten, but about one magnetic run in fifty ended in another state."}, "notes": ["The hull is built from a list of measured and predicted phases of these elements, in the same method. Most of those were relaxed by a learned potential and then loosely by DFT, which in a few left the potential's cell as it was.", "The formation energy leaves out zero-point energy, which matters with so much hydrogen, and in our tests those of compounds rich in N–H bonds lay 0.06 to 0.19 eV per atom below their measured enthalpies.", "The cohesive energy is relative to free atoms, and not to free molecules.", "An organic compound can lie far above the hull and still keep, since its bonds change only over high barriers.", "The groups are judged by their atoms' distances, and leave out bonds to metals.", "A label such as C1 counts that element's sites, in the structure's order.", "The formation energy is relative to graphite, H₂ molecules, O₂ molecules, N₂ molecules and orthorhombic S₈.", "Our list of phases has no other structure of this formula, so none was compared.", "In a crystal of molecules, the gap in r²SCAN+rVV10 was typically 35 to 45% narrower than by G₀W₀ in our tests."], "values": {"formation_energy_eV_per_atom": -0.169, "energy_above_hull_meV_per_atom": 210, "cohesive_energy_eV_per_atom": 4.96, "band_gap_eV": 2.6, "gap_is_direct": false, "least_direct_gap_eV": 2.61, "density_g_per_cm3": 1.47, "volume_Å3_per_atom": 9.42, "magnetic_order": "none", "covalent_groups_of_non_metals_per_formula_unit": {"C16H16N2O3S": 1}, "dimensions_of_bonding": 0, "is_polar": false, "nearest_neighbours_Å": {"H–N": 1.02, "C–H": 1.08, "C–O": 1.23, "C–N": 1.33, "C–C": 1.38, "C–S": 1.68}, "neighbours": {"C1, C4, C6, C10, C11, C12, C14 and C15": "1 H at 1.08 Å and 2 C at 1.38 to 1.40 Å (C–C–C 119 to 121°)", "C2": "1 O at 1.23 Å, 1 N at 1.39 Å and 1 C at 1.47 Å", "C3": "3 C (2 at 1.40 and 1 at 1.47 Å)", "C5 and C16": "3 H at 1.09 Å and 1 O at 1.43 Å", "C7 and C8": "1 O at 1.35 Å and 2 C at 1.39 to 1.40 Å", "C9": "2 C at 1.39 and 1.40 Å and 1 N at 1.41 Å", "C13": "2 N at 1.33 and 1.39 Å (115° apart) and 1 S at 1.68 Å", "H1, H3, H4, H5, H6, H8, H9, H10, H11, H12, H13, H14, H15 and H16": "1 C at 1.08 to 1.09 Å", "H2": "1 N at 1.03 Å, facing 1 O at 1.77 Å (N–H···O 138°)", "H7": "1 N at 1.02 Å, facing 1 S at 2.43 Å (N–H···S 161°)", "O1": "1 C at 1.23 Å", "O2 and O3": "2 C at 1.35 to 1.43 Å (117 to 119° apart)", "N1 and N2": "1 H at 1.02 to 1.03 Å and 2 C at 1.33 to 1.41 Å (C–N–C 128°)", "S": "1 C at 1.68 Å"}, "lowest_mixture_of_other_formulas": [{"formula": "C", "share_of_atoms": 0.408}, {"formula": "(NH4)2S", "space_group": "Fm-3m", "share_of_atoms": 0.289, "formation_energy_eV_per_atom": -0.377, "structure_is_from": "OQMD"}, {"formula": "H2O", "space_group": "R-3", "share_of_atoms": 0.237, "formation_energy_eV_per_atom": -1.067, "structure_is_from": "the Materials Project"}, {"formula": "CH4", "space_group": "I-43m", "share_of_atoms": 0.066, "formation_energy_eV_per_atom": -0.258, "structure_is_from": "the Materials Project"}], "energy_above_that_mixture_meV_per_atom": 210}, "structure": {"cell": {"a": 7.393, "b": 8.996, "c": 12.022, "alpha": 92.1, "beta": 104.4, "gamma": 111.02}, "sites": [["C", "2i", 0.0187, 0.193, 0.4482], ["C", "2i", 0.0139, 0.7451, 0.3532], ["C", "2i", 0.0646, 0.3018, 0.5471], ["C", "2i", 0.1047, 0.2417, 0.3596], ["C", "2i", 0.1621, 0.6065, 0.9223], ["C", "2i", 0.197, 0.4607, 0.5539], ["C", "2i", 0.2336, 0.4017, 0.3663], ["C", "2i", 0.224, 0.8732, -0.0024], ["C", "2i", 0.2326, 0.9792, 0.0893], ["C", "2i", 0.2747, 0.1403, 0.0785], ["C", "2i", 0.2611, 0.9312, 0.8966], ["C", "2i", 0.2789, 0.5123, 0.4638], ["C", "2i", 0.2889, 0.9577, 0.298], ["C", "2i", 0.3086, 0.1973, 0.9766], ["C", "2i", 0.3022, 0.0926, 0.8865], ["C", "2i", 0.4081, 0.6018, 0.2641], ["H", "2i", 0.0723, 0.1583, 0.2834], ["H", "2i", 0.0556, 0.8084, 0.1722], ["H", "2i", 0.039, 0.5996, 0.8472], ["H", "2i", 0.0825, 0.9311, 0.5594], ["H", "2i", 0.127, 0.4906, 0.9536], ["H", "2i", 0.2339, 0.545, 0.6307], ["H", "2i", 0.2837, 0.9102, 0.461], ["H", "2i", 0.2793, 0.2203, 0.1496], ["H", "2i", 0.2637, 0.8536, 0.8268], ["H", "2i", 0.3027, 0.6397, 0.8978], ["H", "2i", 0.3029, 0.6632, 0.2537], ["H", "2i", 0.3384, 0.3227, 0.9674], ["H", "2i", 0.33, 0.1353, 0.8068], ["H", "2i", 0.3791, 0.6366, 0.4713], ["H", "2i", 0.4564, 0.6002, 0.1859], ["H", "2i", 0.4601, 0.3376, 0.6618], ["O", "2i", 0.0771, 0.3276, 0.7456], ["O", "2i", 0.1808, 0.7183, 0.0161], ["O", "2i", 0.3082, 0.4369, 0.2748], ["N", "2i", 0.1819, 0.9119, 0.1868], ["N", "2i", 0.1955, 0.8764, 0.3769], ["S", "2i", 0.4796, 0.8976, 0.6528]], "relaxed_in": "r²SCAN+rVV10", "before_relaxation": {"source": "a measured one from the Crystallography Open Database", "space_group": "P-1", "cell": {"a": 7.832, "b": 9.151, "c": 12.201, "alpha": 92.68, "beta": 104.56, "gamma": 113.45}, "sites": [["C", "2i", 0.0072, 0.1918, 0.4495], ["C", "2i", 0.0128, 0.747, 0.3516], ["C", "2i", 0.0591, 0.3003, 0.5487], ["C", "2i", 0.0888, 0.2404, 0.3626], ["C", "2i", 0.1657, 0.6145, 0.9248], ["C", "2i", 0.1936, 0.4586, 0.5578], ["C", "2i", 0.2201, 0.4, 0.3718], ["C", "2i", 0.2277, 0.8814, 0.0031], ["C", "2i", 0.2305, 0.9827, 0.0929], ["C", "2i", 0.2693, 0.1413, 0.0853], ["C", "2i", 0.27, 0.9434, 0.9068], ["C", "2i", 0.2726, 0.5095, 0.4697], ["C", "2i", 0.2854, 0.9534, 0.2965], ["C", "2i", 0.3084, 0.2016, 0.9876], ["C", "2i", 0.3086, 0.1026, 0.9001], ["C", "2i", 0.4042, 0.5982, 0.2744], ["H", "2i", 0.0562, 0.1663, 0.2975], ["H", "2i", 0.0612, 0.8363, 0.1734], ["H", "2i", 0.0656, 0.6103, 0.8586], ["H", "2i", 0.0833, 0.9144, 0.558], ["H", "2i", 0.132, 0.5091, 0.9459], ["H", "2i", 0.2311, 0.5315, 0.6244], ["H", "2i", 0.2614, 0.9064, 0.4461], ["H", "2i", 0.2693, 0.208, 0.1452], ["H", "2i", 0.2722, 0.8778, 0.8471], ["H", "2i", 0.2872, 0.6496, 0.9072], ["H", "2i", 0.3268, 0.6582, 0.269], ["H", "2i", 0.3344, 0.3089, 0.9817], ["H", "2i", 0.3354, 0.1436, 0.835], ["H", "2i", 0.3601, 0.6164, 0.4761], ["H", "2i", 0.4496, 0.6024, 0.208], ["H", "2i", 0.4863, 0.3556, 0.6578], ["O", "2i", 0.0855, 0.321, 0.7464], ["O", "2i", 0.1839, 0.7259, 0.0184], ["O", "2i", 0.2894, 0.4348, 0.2801], ["N", "2i", 0.1764, 0.9127, 0.1881], ["N", "2i", 0.1955, 0.8734, 0.3748], ["S", "2i", 0.4838, 0.9089, 0.6557]]}}, "measured": ["Measured at an unlisted temperature: a = 7.832 Å, b = 9.151 Å, c = 12.201 Å, α = 92.68°, β = 104.56° and γ = 113.45° (Ali et al., Acta Crystallographica E, 2004; COD 2204186). The relaxed volume is 6.5% smaller. In the measured cell, the relaxed fractional coordinates put every atom but H within 0.18 Å of its measured place, and every H within 0.34 Å. A measured place of H is often rough, above all where it was found with X-rays, which hardly see H and put it too near the atom that it is bonded to."], "notes_on_the_results": {"notes": ["DFT reaches this structure both by itself and after a learned potential has taken the relaxation's first steps. No distortion of lower symmetry was looked for, except any that an order of spins or orbitals brings, so the crystal may be unstable against one.", "Its volume ends 7% smaller than in the measured structure from which it began. The calculation leaves out thermal and zero-point expansion.", "The strongest bonds, judged by their lengths, form separate C₁₆H₁₆O₃N₂S groups, and the shortest contact between those is H–H at 2.32 Å. Between atoms other than H it is C–O at 3.00 Å.", "No moments survive from a start with parallel spins.", "The band gap is indirect, from the zone-boundary point k = (0.5, 0, −0.5) to the zone-boundary point k = (0.5, −0.5, 0). The least direct gap lies at the zone-boundary point k = (0.5, −0.5, 0). Here k is in the reciprocal axes of the conventional cell."]}, "run_times": {"relaxation_and_ground_state": ["The learned potential PET-MAD, first guess at the structure, which DFT may not use (76 atoms): 58 s on 4 vCPUs (AMD EPYC).", "r²SCAN+rVV10 single point, 2 runs (76 atoms, 12 k-points, spin-polarised): 10 to 47 s each on 16 vCPUs.", "r²SCAN+rVV10 relaxation, 5 runs (76 atoms): from 7 s (12 k-points, 2 steps) to 26 s (12 k-points, 14 steps) on 16 vCPUs (AMD EPYC), summing to 85 s.", "r²SCAN+rVV10 single point with band energies, 2 runs (76 atoms, 18 k-points): 18 s (bands at 53 k-points) and 60 s (bands at 96 k-points) on 16 vCPUs.", "Together these used 63 vCPU-minutes."]}}